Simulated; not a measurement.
{"formula": "Cs2KGdF6", "space_group": "I4/m", "property": "band gap", "method": {"name": "HSE06, without phonons or spin–orbit coupling", "program": "dft", "known_error": "In our tests on 19 halides to which it gave over 6 eV, HSE06 was 2 eV narrower than the measured gap on average."}, "notes": ["HSE06 with spin–orbit coupling isn't set up here for magnets.", "The remaining notes are on the crystal's structure and ground state.", "r²SCAN can choose the wrong magnetic order, or give one to a crystal that really has none."], "caution": "The crystal's structure or ground state is in some doubt; see the notes after the results.", "structure": {"cell": {"a": 6.675, "c": 9.617}, "sites": [["Cs", "4d", 0, 0.5, 0.25], ["K", "2a", 0, 0, 0], ["Gd", "2b", 0, 0, 0.5], ["F", "4e", 0, 0, 0.2693], ["F", "8h", 0.2242, 0.3154, 0]], "relaxed_in": "r²SCAN", "starting_structure": "a calculated one from the Open Quantum Materials Database"}, "values": {"band_gap_eV": 8.33, "gap_type": "direct", "valence_top_at": "Γ", "conduction_bottom_at": "Γ", "least_direct_gap_eV": 8.33, "band_gap_with_spin_orbit_eV": null}, "ground_state": {"method": "r²SCAN", "program": "dft", "energy_above_hull_meV_per_atom": 0, "band_gap_eV": 6.32, "magnetic_order": "ferromagnetic", "kind_of_order_is_decided_in_this_method": false}, "notes_on_the_results": {"notes": ["Both edges belong to the majority spin.", "The remaining notes are on the crystal's structure and ground state.", "The crystal's relaxation began in space group P-1 with 10 atoms in the primitive cell, and ended within 0.03 Å of the higher symmetry of space group I4/m.", "The magnetic order is undecided, since the lowest states are too close to rank with confidence."]}, "run_times": {"this_property": ["HSE06 single point with band energies (10 atoms, 3×3×3 k-mesh, bands at 7 k-points, spin-polarised): 32 s on 16 vCPUs (Intel Xeon)."]}}